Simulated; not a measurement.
{"formula": "LaPdSn2", "space_group": "P2_1/m", "property": "Bader charges", "method": {"name": "r²SCAN, with Bader's analysis of the density", "program": "our DFT code", "known_error": "In our tests on over 100 crystals, our DFT code's and VASP's mean charges of an element differed by 0.01 e in the median, and by about 0.3 e at most, in perchlorates, where our DFT code's match a calculation with all the electrons."}, "notes": ["Sites are numbered by element in the order of the structure's list, and are given only where an element's atoms differ by 0.05 e or more.", "A Bader charge is not an oxidation state: in a salt it's usually smaller, and in an alloy it also counts how the atoms share the space.", "Our own script averages the atoms' charges, and gives any maximum of the density on a bond between two like atoms of a non-metal or metalloid to those atoms.", "Electrons between the atoms, as in an electride, count as an atom's unless the density has a maximum there.", "The values leave out spin–orbit coupling."], "structure": {"cell": {"a": 4.605, "b": 4.603, "c": 9.803, "beta": 102.52}, "sites": [["La", "2e", 0.1327, 0.25, 0.2201], ["Pd", "2e", 0.3311, 0.25, 0.6478], ["Sn", "2e", 0.3866, 0.25, 0.9186], ["Sn", "2e", 0.7587, 0.25, 0.4992]], "relaxed_in": "r²SCAN", "starting_structure": "a calculated one from the Alexandria database"}, "values": {"mean_charges_e": {"La": 1.52, "Pd": -1.03, "Sn": -0.25}, "charges_of_unlike_sites_e": {"Sn1": -0.61, "Sn2": 0.11}, "mean_basin_volumes_Å3": {"La": 24.4, "Pd": 22.9, "Sn": 27.1}}, "ground_state": {"method": "r²SCAN", "program": "our DFT code", "energy_above_hull_meV_per_atom": 0, "magnetic_order": "none"}, "run_times": {"this_property": ["Our DFT code, r²SCAN single point with Bader charges (8 atoms, 432 k-points): 10 s on 16 vCPUs (AMD EPYC)."]}}